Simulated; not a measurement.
{"formula": "Am3CmZr4O14", "space_group": "R-3m", "property": "magnetic ground state among collinear orders", "method": {"name": "r²SCAN", "program": "dft", "known_error": "On compounds of Ce, Yb and the actinides in our tests, it told rightly whether a magnet has a net moment or is an antiferromagnet in 29 of 41, and gave moments to 30 of 43 that have no magnetic order."}, "notes": ["The moments are spins alone, and a site's is that within a sphere whose radius is about 0.4 of its atom's shortest bond.", "A label such as O1 counts that element's sites, in the structure's order.", "The values with spin–orbit coupling rest on a further run, with no atom moved and the spins started along c. All the others leave it out.", "Nearly all the compounds of Am and Cm from which the hull is built are copies of like elements' compounds, so a missing competing phase is likelier than usual.", "A partly filled 5f shell has several states in r²SCAN, and a calculation can end in one that is up to 0.1 eV per atom above the lowest, with another gap and another ranking of the magnetic orders. In our tests against measurement, r²SCAN bound trivalent americium too weakly, by about 0.8 eV for each Am atom, and tetravalent by 0.4. So it can make americium divalent where it really isn't.", "The moments on americium are the spins alone, without the orbital moment. In trivalent americium, the usual kind, the orbital moment cancels the spin, so americium may really have no moment.", "r²SCAN puts the filled 5f levels of americium too high and the empty ones too low, so the real gap may be much wider than r²SCAN's, as it was by 1.5 to 2 eV in our tests of three dioxides.", "With spin–orbit coupling a gap in r²SCAN is usually too narrow, so it needn't be nearer the real one than the gap without."], "caution": "Some of these results are doubtful; see the notes after them.", "structure": {"cell": {"a": 7.537, "c": 18.492}, "sites": [["Am", "9d", 0.5, 0, 0.5], ["Cm", "3a", 0, 0, 0], ["Zr", "3b", 0, 0, 0.5], ["Zr", "9e", 0.5, 0, 0], ["O", "6c", 0, 0, 0.1255], ["O", "18h", 0.1404, 0.8596, 0.4452], ["O", "18h", 0.1405, 0.8595, 0.6947]], "relaxed_in": "r²SCAN", "starting_structure": "a guess, made by putting other elements into another crystal's structure, with its cell estimated from like compounds, by learned potentials and a fit to DFT's volumes"}, "values": {"magnetic_order": "ferrimagnetic", "kind_of_order_is_decided_in_this_method": true, "net_moment_μB_per_formula_unit": 11.0, "magnetisation_T": 0.42, "site_moments_μB": {"Am": 5.41, "Cm": -6.37, "O1": -0.05}, "with_spin_orbit": {"sizes_of_spin_moments_μB": {"Am": 5.23, "Cm": 6.2}, "net_spin_moment_μB_per_formula_unit": 10.68}, "without_it_on_the_same_k_points": {"sizes_of_spin_moments_μB": {"Am": 5.41, "Cm": 6.37}, "net_spin_moment_μB_per_formula_unit": 11.0}, "list_of_orders": [{"order": "the ground state's order (spins opposed in none of the Am–Am pairs at 3.77 Å, all of the Am–Cm pairs at 3.77 Å and all at 6.53 Å)", "energy_meV_per_magnetic_atom": -7.5}, {"order": "spins opposed in none of the Am–Am pairs at 3.77 Å, half of the Am–Cm pairs at 3.77 Å and half at 6.53 Å", "energy_meV_per_magnetic_atom": -3.4}, {"order": "parallel spins", "energy_meV_per_magnetic_atom": 0}]}, "ground_state": {"method": "r²SCAN", "program": "dft", "energy_above_hull_meV_per_atom": 0}, "notes_on_the_results": {"notes": ["By their coarse meshes of k-points, the list's energies can be several meV off.", "Spins are opposed in all of the Am–Cm pairs at 3.77 Å.", "This is the lowest state found from seven collinear starts. The list's distances and energies, per Am or Cm atom, are from rougher runs with fewer k-points, on the structure relaxed from parallel spins. With the full k-points, and relaxed only where that promised a gain, this state lies 7.5 meV per Am or Cm atom below parallel spins. Relaxing this order promised next to no gain, so its structure is the one to which the parallel start relaxed. The list leaves out further states, from +0.3 up."]}}